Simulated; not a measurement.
{"formula": "CuZnGaSe3", "space_group": "Cm", "property": "point defect", "of": {"defect": "Cu vacancy"}, "method": {"name": "DD-RSH-CAM supercell at one k-point, with the atoms held where r²SCAN left them after a search in PBEsol, and corrected for its size", "program": "VASP 6.6.1, with our DFT code for the band gap and the permittivities, our DFT code for the step to the valence-band top, and pydefect 0.10.1 for the correction", "known_error": "This sort of defect wasn't checked systematically, but donors' levels deeper than 0.1 eV were 0.4 eV from measured ones on average, and anion vacancies' 0.2 eV. Any check of this hybrid's levels against measurement, here or in the notes, used r²SCAN's step from the supercell's highest filled level to the valence-band top. None was repeated with the hybrid's own step, which is used here. That step is calculated in our DFT code, and is taken to be the same in VASP."}, "notes": ["Those differ slightly, which adds to the error of any difference between the runs, and can by itself fail a check.", "The remaining notes are on the crystal's structure and ground state.", "r²SCAN puts Cu's and Ag's filled d levels too high, so such a compound's gap is typically 0.6 to 1.1 eV too narrow, and can close."], "caution": "Some of these results are doubtful; see the notes after them.", "structure": {"cell": {"a": 13.153, "b": 3.971, "c": 5.63, "beta": 115.33}, "sites": [["Cu", "2a", 0, 0, 0], ["Zn", "2a", 0.3358, 0, 0.3422], ["Ga", "2a", 0.6635, 0, 0.6838], ["Se", "2a", 0.1636, 0, 0.4212], ["Se", "2a", 0.4996, 0, 0.763], ["Se", "2a", 0.8347, 0, 0.0857]], "relaxed_in": "r²SCAN", "starting_structure": "a calculated one from the Materials Project"}, "values": {"host_band_gap_eV": 1.73, "stable_charges": [0, -1], "transition_levels": [{"charges": "0/-1", "above_valence_band_eV": 0.47, "below_conduction_band_eV": 1.26}]}, "ground_state": {"method": "r²SCAN", "program": "our DFT code", "energy_above_hull_meV_per_atom": 15, "magnetic_order": "none"}, "notes_on_the_results": {"notes": ["Charges from +1 to −1 were calculated, in a supercell of 48 atoms whose images lie 9.7 Å apart. There, at one mean-value k-point, away from Γ, VASP relaxed six defect structures with PBEsol, and then, with r²SCAN, the best at each charge that the defect held. A relaxation stops, often at its first step in the second functional, once it is predicted to gain under 4 meV more in the first or 8 meV in the second, and that gain is counted. One that runs out of steps may have up to 50 meV left. The size correction (after Kumagai and Oba) uses a static permittivity of 10.3 to 10.9 by axis, from our DFT code's perturbation theory with r²SCAN. That functional gives this crystal a direct gap of only 0.43 eV, so the permittivity is a rough one, from a coarse k-mesh that avoids the points of high symmetry.", "VASP then ran DD-RSH-CAM on three of the defect's structures and on the perfect cell, with the atoms held. Those are the states that were stable in r²SCAN or might become so, and the hybrid hasn't tested any other charge. The valence-band top is the perfect cell's highest level, moved by DD-RSH-CAM's own step from its k-point to the true top, and the gap of 1.7 eV is DD-RSH-CAM's by our DFT code. The step from the perfect cell's highest filled level to the valence-band top is 0.53 eV, by two DD-RSH-CAM runs in our DFT code on r²SCAN's structures: the perfect supercell at its one k-point, and the crystal's own cell on a k-mesh. Having only one k-point shifts that level, usually downwards through the exact exchange, and counting the step from it cancels that error. DD-RSH-CAM's share of exact exchange falls from 100% at short range to 12% at long range, which is the inverse of the crystal's electronic permittivity, and is half way between at 0.4 Å. In our tests DD-RSH-CAM gives Cu₂O its measured gap, but makes those of CuCl, CuBr and CuI 0.5 to 0.8 eV too wide.", "As the Fermi level rises through the gap, the defect's charge goes from 0 to −1. (0/−1) lies 0.47 eV above the valence-band top and 1.26 eV below the conduction-band bottom. No positive state was found to be stable in the gap.", "Counting from the valence-band top, the study from r²SCAN's energies, in HSE06's gap of 1.2 eV, has (0/−1) shallow, about 0.045 eV from the valence-band top by a hydrogen-like model.", "At a charge of −1, its 4 nearest Se (at first 2.39 to 2.43 Å away) move about 0.1 Å inwards. At a charge of 0, with one unpaired electron and 89% of the atoms' spin on one Cu, its 4 nearest Se (at first 2.39 to 2.43 Å away) move about 0.1 Å inwards."]}, "run_times": {"this_property": ["Our DFT code, r²SCAN DFPT permittivity and Born charges with their ground state (6 atoms, 320 k-points, further k-points of its own for the field's response): 58 s on 16 vCPUs (AMD EPYC).", "Our DFT code, RPA@r²SCAN dielectric matrix at one q-point with its ground state (6 atoms, 6 k-points, 1,193 empty bands, 150 eV screening cutoff): 32 s on 16 vCPUs (AMD EPYC).", "Our DFT code, DD-RSH-CAM single point (6 atoms, 135 k-points): 93 s on 16 vCPUs (AMD EPYC).", "Our DFT code, DD-RSH-CAM's screened stand-in single point with band energies (6 atoms, 135 k-points, bands at 3 k-points): 2.2 min on 16 vCPUs (AMD EPYC).", "Our DFT code, r²SCAN single point (6 atoms, 64 k-points): 9 s on 4 vCPUs (AMD EPYC).", "Our DFT code, HSE06 single point with band energies (6 atoms, 135 k-points, bands at 3 k-points): 2.0 min on 16 vCPUs (AMD EPYC).", "Our DFT code, r²SCAN single point with band energies (6 atoms, 135 k-points, bands at 4 k-points): 13 s on 4 vCPUs (AMD EPYC).", "Our DFT code, r²SCAN DFPT permittivity and Born charges with their ground state (6 atoms, 72 k-points): 1.7 min on 16 vCPUs (AMD EPYC).", "Our DFT code, r²SCAN DFPT Γ-point phonons with their ground state (6 atoms, 72 k-points): 6.8 min on 16 vCPUs (AMD EPYC).", "pydefect, finite-size charge corrections, 11 runs: 2 to 4 s each on 4 vCPUs, summing to 29 s.", "Our DFT code, DD-RSH-CAM single point of the perfect supercell for the step to the valence-band top (48 atoms, 1 k-point): 17 s on 16 vCPUs (Intel Xeon).", "Our DFT code, DD-RSH-CAM single point with band edges for the step to the valence-band top (6 atoms, 175 k-points): 21 s on 16 vCPUs (Intel Xeon).", "Its runs, timed or not, include those on the perfect crystal, and the semilocal search for the defect's structures."]}}